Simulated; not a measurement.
{"formula": "La7Sc", "space_group": "Fm-3m", "property": "electric field gradients and quadrupole couplings", "method": {"name": "r²SCAN", "program": "dft", "known_error": "In our tests on 74 crystals, none a known magnet or with a U, 83 quadrupole couplings lay typically 10% from the measured ones, but small ones can be far off, and in four salts with nearly degenerate d orbitals Fe's Mössbauer splittings were mostly 1.6 to 3 times too large."}, "caution": "Some of these results are doubtful; see the notes after them.", "values": {"sites": null}, "structure": {"cell": {"a": 10.406}, "sites": [["La", "4a", 0, 0, 0], ["La", "24d", 0, 0.25, 0.25], ["Sc", "4b", 0.5, 0.5, 0.5]], "relaxed_in": "r²SCAN", "starting_structure": "a calculated one from the Alexandria database"}, "ground_state": {"method": "r²SCAN", "program": "dft", "energy_above_hull_meV_per_atom": 28, "magnetic_order": "antiferromagnetic"}, "notes_on_the_results": {"notes": ["The run for the nuclei lost most of the crystal's weak moments, so its values aren't those of the magnetic state.", "The gradients are for atoms at rest. Vzz is the tensor's principal value of largest size, in 10²¹ V/m², and η its asymmetry. C_Q is the size of eQVzz/h, for ¹³⁹La, which has spin 7/2 and Q = +206 mb (Stone, IAEA, INDC(NDS)-0833, 2021). A site's number counts its element's sites in the structure's order. None is given as a value, since a gradient at La didn't settle.", "The gradient at La1 didn't settle, since its Vzz of about +0.23 changes by 0.08 on a coarser mesh of k-points.", "At La2, Vzz = −5.52 along ⟨110⟩ (towards a neighbouring Sc) and η = 0.16 to 0.20, so ¹³⁹La has C_Q = 27.5 MHz and its highest NQR line at 5.78 to 5.97 MHz.", "Vzz at other sites: Sc +0.01.", "The structure's symmetry would allow no gradient at La1, but the magnetic order, or a distortion too slight to be shown, breaks that symmetry.", "At another element's site that isn't called unsure, a coarser mesh of k-points may change the gradient by up to a quarter, or by 0.04 × 10²¹ V/m² where it is small.", "The remaining notes are on the crystal's structure and ground state.", "Only some starts reach its moments, and DFT often gives such a metal moments that the real one lacks, so this one's may not be real."]}, "run_times": {"this_property": ["r²SCAN single point with electric field gradients, 2 runs (16 atoms, spin-polarised): 92 s (196 k-points) and 2.0 min (392 k-points) on 16 vCPUs (AMD EPYC)."]}}